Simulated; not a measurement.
{"formula": "Ag2GeTeO6", "space_group": "R3", "property": "band gap", "method": {"name": "HSE06, without phonons or spin–orbit coupling, but for the values that name the coupling", "program": "dft", "known_error": "In our tests on 80 compounds of Cu or Ag, HSE06 missed the measured gap by 0.35 eV on average, and was usually too narrow."}, "notes": ["HSE06's band edges were sought on its k-mesh, at points where the ground state's bands lie at or near their edges, and where its own levels pointed to a narrower gap. So a place that symmetry doesn't fix is usually taken from those bands, and is only rough.", "The change that spin–orbit coupling makes to the gap is from HSE06 made self-consistent with it.", "Coordinates of k are in the reciprocal axes of the conventional cell."], "values": {"band_gap_eV": 2.0, "gap_type": "indirect, but nearly direct", "valence_top_at": "near k = (0.25, −0.08, 0.5)", "conduction_bottom_at": "Γ", "least_direct_gap_eV": 2.02, "least_direct_gap_at": "Γ", "band_gap_with_spin_orbit_eV": 1.97, "least_direct_gap_with_spin_orbit_eV": 1.98}, "structure": {"cell": {"a": 5.115, "c": 17.043}, "sites": [["Ag", "3a", 0, 0, 0], ["Ag", "3a", 0, 0, 0.2862], ["Ge", "3a", 0, 0, 0.4788], ["Te", "3a", 0, 0, 0.8062], ["O", "9b", 0.0096, 0.3891, 0.0786], ["O", "9b", 0.0504, 0.7169, 0.5388]], "relaxed_in": "r²SCAN", "starting_structure": "a calculated one, made by putting other elements into a structure from the Materials Project or the Crystallography Open Database and relaxing it with the learned potential PET-OMat"}, "ground_state": {"method": "r²SCAN", "program": "dft", "energy_above_hull_meV_per_atom": 0, "band_gap_eV": 0.84, "band_gap_with_spin_orbit_eV": 0.8, "magnetic_order": "none"}, "run_times": {"this_property": ["HSE06 single point with band energies, 2 runs (10 atoms, bands at 1 k-point): 21 s (32 k-points) and 25 s (128 k-points) on 16 vCPUs (AMD EPYC).", "HSE06+SOC single point with band energies (10 atoms, 32 k-points, bands at 1 k-point): 1.8 min on 16 vCPUs (AMD EPYC).", "Together these used 40 vCPU-minutes."]}}